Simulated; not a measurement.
{"formula": "ZrGeO4", "space_group": "I4_1/a", "property": "a first look at the mean thermal expansion and, from orthorhombic up, each axis's", "method": {"name": "quasi-harmonic phonons in a learned potential, starting from the crystal as relaxed in r²SCAN", "program": "the learned potential PET-OMAD", "settings": {"potential": "PET-OMAD"}, "run_in": "PET-OMAD", "by_quantity": ["bulk modulus: PET-OMAD, Reuss's bound at 300 K, on a structure that the potential relaxed and DFT didn't", "Grüneisen parameter: PET-OMAD, quasi-harmonic to first order, on a structure that the potential relaxed and DFT didn't, at 300 K", "heat capacity: PET-OMAD, quasi-harmonic to first order, at constant pressure, on a structure that the potential relaxed and DFT didn't, at 300 K", "linear thermal expansion: PET-OMAD, quasi-harmonic to first order, on a structure that the potential relaxed and DFT didn't, at 300 K; a mean over directions", "mean linear thermal expansion: PET-OMAD, quasi-harmonic to first order, on a structure that the potential relaxed and DFT didn't; a mean over directions"], "in_general": "The potential, not DFT, relaxes the crystal, whose phonons are calculated with it pulled and pushed. Grüneisen's relation gives the expansion, at the volume of 0 K. A potential's phonons can change erratically with strain. Which axis expands most is often wrong. The potential gives the forces and stresses. Our own scripts relax the crystal and take its compliance and force constants by finite differences, phonopy interpolates those, and the scripts sum over the modes.", "caveats": ["In our test PET-OMAD ranked the axes rightly for only 11 of 22 crystals. It leaves out electrons, spins, defects, melting and other changes of phase, and any anharmonicity beyond the modes' shift with strain.", "This first-order formula was chosen here over the full quasi-harmonic one because it matched measured expansions better, and this crystal may have been among those compared."]}, "caution": "Some of these results are doubtful; see the notes after them.", "structure": {"origin_choice": 2, "cell": {"a": 4.872, "c": 10.595}, "sites": [["Zr", "4a", 0, 0.25, 0.125], ["Ge", "4b", 0, 0.25, 0.625], ["O", "16f", 0.172, 0.0166, 0.2935]], "relaxed_in": "r²SCAN", "starting_structure": "a measured one from the Crystallography Open Database"}, "values": {"mean_linear_thermal_expansion_at_300_K_by_a_learned_potential_in_10⁻⁶/K": 5.5, "mean_linear_thermal_expansion_from_300_to_1000_K_by_a_learned_potential_in_10⁻⁶/K": 7.0, "mean_Grüneisen_parameter_at_300_K_by_a_learned_potential": 1.2, "thermal_pressure_coefficient_at_300_K_by_a_learned_potential_in_MPa/K": 3.48, "Reuss_bulk_modulus_at_300_K_by_a_learned_potential_in_GPa": "207.4 (and 216.0 at 0 K without vibrations)", "heat_capacity_at_constant_pressure_at_300_K_by_a_learned_potential_in_J/(K·mol_of_atoms)": 18.4, "thermal_expansion_along_a_at_300_K_by_a_learned_potential_in_10⁻⁶/K": 3.8, "thermal_expansion_along_b_at_300_K_by_a_learned_potential_in_10⁻⁶/K": 3.8, "thermal_expansion_along_c_at_300_K_by_a_learned_potential_in_10⁻⁶/K": 8.9}, "notes_on_the_results": {"notes": ["Thermal expansion, quasi-harmonic to first order, in the learned potential PET-OMAD, which learned PBEsol. The potential itself relaxed the crystal, to 10.39 Å³ per atom, and every value here is for that structure, which DFT didn't relax. The phonons are on a dense mesh, with the crystal pulled and pushed a little. The axes are those of its cell in I4_1/a, with a = 4.87 and c = 10.53 Å. The values along them are very unsure: the length of our pulls alone can part two equivalent directions by 10 × 10⁻⁶/K, as it did when hcp Zr was treated as orthorhombic. In our test PET-OMAD ranked the axes rightly for only 11 of 22 crystals. It leaves out electrons, spins, defects, melting and other changes of phase, and any anharmonicity beyond the modes' shift with strain.", "At 300 K the mean linear coefficient is 5.5 × 10⁻⁶/K: 3.8 across c and 8.9 along c. The mean coefficient is 1.7 at 100 K, 4.1 at 200 K, 6.3 at 400 K, 6.8 at 500 K, 7.3 at 700 K, 7.6 at 1000 K and 7.7 at 1300 K, and averages 7.0 from 300 to 1000 K. The modes and the stiffness are kept as at 0 K, so a real crystal's coefficient usually rises further when hot.", "At 300 K the coefficient is the mean Grüneisen parameter, 1.20, times the heat capacity, 2.90 J/(K cm³), over three times the bulk modulus, 209.9 GPa by Reuss's bound, all at the volume that zero-point motion gives at 0 K. The first two multiply to the thermal pressure coefficient, by which the pressure rises at fixed volume: 3.48 MPa/K.", "The lowest third of the modes, at 182 cm⁻¹ on average and with 34% of their kinetic energy on O, have a Grüneisen parameter of 0.96, and add 1.9 × 10⁻⁶/K to the mean coefficient. For the middle third (357 cm⁻¹, 74% on O) those are 1.33 and 2.2, and for the highest (647 cm⁻¹, 92% on O) 1.46 and 1.5.", "If the cell were held, the thermal pressure would grow by 3.29 across c and 3.71 along c, in MPa/K. The compliances that turn that into strain, at the volume of 0 K, are S₁₁ + S₁₂ = 2.24, S₁₃ = −0.96 and S₃₃ = 4.11 per TPa.", "Zero-point motion changes the static crystal's volume by +0.71%, and warming to 300 K by a further +0.25%. That takes the bulk modulus from the static crystal's 216.0 GPa to 207.4. The heat capacity at 300 K is 18.3 J/(K·mol of atoms) at constant volume, and 18.4 at constant pressure."], "on_the_method": {"caveats": ["The phonons are on a dense mesh, with the crystal pulled and pushed a little. The axes are those of its cell in I4_1/a, with a = 4.87 and c = 10.53 Å. The values along them are very unsure: the length of our pulls alone can part two equivalent directions by 10 × 10⁻⁶/K, as it did when hcp Zr was treated as orthorhombic."]}}, "run_times": {"this_calculation": ["The learned potential PET-OMAD, relaxation (12 atoms): 12 s on 4 vCPUs (AMD EPYC).", "The learned potential PET-OMAD, relaxation, and quasi-harmonic phonons in supercells (12-atom unit cell): 2.4 min on 4 vCPUs (AMD EPYC).", "Together these used 10 vCPU-minutes."]}}